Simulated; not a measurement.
{"formula": "Na2Ti2As2O", "space_group": "I4/mmm", "property": "sound speeds, the Debye temperature, and rough estimates of the thermal conductivity", "method": {"name": "Christoffel's equation for sound, starting from the crystal as relaxed in vdW-DF3-opt2", "program": "VASP 6.6.1", "run_in": "vdW-DF3-opt2", "by_quantity": ["Debye temperature, longitudinal speed of sound, transverse speed of sound: vdW-DF3-opt2, from the elastic constants"], "in_general": "The elastic constants, from strained cells in the ground state's own method, give the speeds and the Debye temperature. Cahill's model gives the conductivity of a glass, and Slack's formula a rough one for the crystal, with no scattering calculated and the anharmonicity guessed from Poisson's ratio. In our test on 51 measured crystals, with r²SCAN's elastic constants, Slack's was typically off by a factor of 2.6, either way. The ground state's own program gives the stresses. Our own scripts fit the elastic constants to them, and apply the published formulas.", "caveats": ["The ground state's runs didn't search the filling of the open d or f shell, so a state of lower energy, perhaps with a gap, may have been missed."]}, "values": {"longitudinal_sound_speed_of_a_polycrystal_in_km/s": 5.23, "shear_sound_speed_of_a_polycrystal_in_km/s": 2.82, "Debye_mean_of_the_sound_speeds_in_km/s": 3.11, "highest_sound_speed_in_any_direction_in_km/s": 6.21, "lowest_sound_speed_in_any_direction_in_km/s": 2.56, "acoustic_impedance_of_a_polycrystal_in_MRayl": 21.6, "Debye_temperature_from_the_elastic_constants_in_K": 356, "least_lattice_thermal_conductivity_at_300_K_by_Cahill's_model_in_W/(m_K)": 0.81, "lattice_thermal_conductivity_at_300_K_by_Slack's_formula_in_W/(m_K)": null}, "structure": {"cell": {"a": 4.04, "c": 15.182}, "sites": [["Na", "4e", 0, 0, 0.1817], ["Ti", "4c", 0, 0.5, 0], ["As", "4e", 0, 0, 0.3812], ["O", "2a", 0, 0, 0]], "relaxed_in": "vdW-DF3-opt2", "starting_structure": "a calculated one from the Materials Project"}, "notes_on_the_results": {"notes": ["Sound, from the elastic constants by VASP's vdW-DF3-opt2: in a polycrystal 5.23 km/s lengthwise and 2.82 in shear, from a bulk modulus of 68.9 GPa, a shear modulus of 32.9 GPa and a density of 4.12 g/cm³. Its acoustic impedance is 21.6 MRayl.", "The three waves' speeds in km/s are 6.05, 3.01 and 2.56 along a; 4.50, 2.56 and 2.56 along c. Over all directions they range from 2.56 to 6.21.", "Debye temperature: 356 K, from a mean speed of 3.11 km/s, which is over the single crystal's directions and weights the slowest waves most.", "Cahill's model gives 0.81 W/(m K) at 300 K for the conductivity that its lattice would have as a glass, which is roughly the least that it could have.", "In vdW-DF3-opt2 it is a metal, whose electrons carry and scatter heat, so Slack's estimate is left out."]}, "run_times": {"this_calculation": ["The learned potential PET-OMat, finite-difference Hessian to precondition DFT's relaxation, 8 runs (7 atoms): 8 to 14 s each on 4 vCPUs (AMD EPYC), summing to 97 s.", "VASP, vdW-DF3-opt2 relaxation in a fixed cell for the elastic constants, 8 runs (7 atoms, 17×17×17 k-mesh, spin-polarised, 3 steps): 28 min to 3.8 h each on 16 vCPUs, summing to 17 h.", "Together these used 274 vCPU-hours."]}}